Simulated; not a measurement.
{"material": "amorphous Si₀.₇Zr₀.₃O₂ on 4H-SiC", "family": "amorphous insulators on GaN and silicon carbide", "design": {"channel": "4H-SiC", "host": "Si", "guest": "Zr", "share": 0.3, "nitrogen": 0}, "what": "one periodic stack of amorphous Si₀.₇Zr₀.₃O₂ and 4H-SiC(0001), with two interfaces", "formula": "Zr10C120H24O80Si144", "method": "Quenched from the melt with the learned potential PET-MAD, and partly relaxed in r²SCAN with the channel's inner planes held. The barriers use this stack's line-up, HSE06 edges for the channel, and dielectric-dependent PBE0 edges for the vibrating glass. The channel is two mirrored halves, whose backs are capped with hydrogen and face each other across a gap.", "check_against_measurements": {"summary": "Barriers for holes were compared with 18 photoemission values from three groups, mostly of simple oxides on GaN. A change of insulator within one group's values was 0.63 eV off, against 1.03 eV for predicting no change, but among the metal oxides alone it was hardly better than predicting no change. Barriers for electrons failed the same check (1.6 eV off, no better than no change), and oxynitrides, the interface's own dipole and the other properties are unchecked.", "properties": {"barrier for holes": {"bar": "missed, with an error in a change of 0.63 eV, where 0.5 was allowed and predicting no change gives 1.03", "least_change_taken_as_resolved": "0.65 eV"}}, "failed": {"barrier for electrons": "an error in a change of 1.63 eV, against a bar of 0.50 and 1.60 for predicting no change"}}, "known_limit": "Against 12 measured cases on GaN and SiC, ten of this method's conduction edges were within about 0.8 eV, as often high as low. MgO's was about 3 eV too low, and that of an oxide of Al and Ti 1.5 eV too high. So a change in the barrier for electrons between insulators was no better than predicting none.", "caveats": ["By our own rule, a cell is partly crystallised if its cations' strongest Bragg peak is over half a perfect crystal's. Glassy ones have 0.15 to 0.4 of it, and some lie between.", "The hybrid's gaps of these glasses can miss those of real films by about 2 eV either way. Silica's is 9.9 eV against a measured 8.9 (Afanas'ev and Stesmans, 2000), and MgO's barriers on GaN are 2.3 eV for holes and 0.1 for electrons, against a measured 1.2 and 2.8 (Supardan and colleagues, 2019)."], "against_photoemission": "This very pair wasn't compared. In the check's SiO₂ on 4H-SiC, the insulator's conduction edge over the channel's valence edge is 0.13 eV above one group's measured value, and the barrier for holes is 0.88 eV above one group's measured value. This design may miss by another amount.", "quench_ps": 13.8, "partly_crystallised": false, "strongest_bragg_peak_of_the_cations": 0.223, "barriers_ev": {"electrons": 0.943, "holes": 4.111}, "r2scan_gap_at_one_k_point_ev": 0.909, "largest_force_left_ev_angstrom": 0.039, "structure_from_learned_potential": {"lattice_angstrom": [[9.228, 5.328, 0.0], [-9.228, 5.328, 0.0], [0.0, 0.0, 47.57]], "sites_fractional": [["Si", 0.0003, 0.4969, 0.5777], ["Si", 0.1667, 0.8421, 0.5781], ["Si", 0.995, 0.9997, 0.5768], ["Si", 0.1647, 0.3396, 0.5769], ["Si", 0.3342, 0.6727, 0.5781], ["Si", 0.3396, 0.1739, 0.5772], ["Si", 0.5018, 0.5013, 0.5765], ["Si", 0.6645, 0.8362, 0.5744], ["Si", 0.5035, 0.0054, 0.5761], ["Si", 0.6683, 0.3371, 0.5758], ["Si", 0.8324, 0.6702, 0.5761], ["Si", 0.838, 0.1745, 0.5771], ["C", 0.1661, 0.6715, 0.565], ["C", 0.3349, 0.0048, 0.5637], ["C", 0.1668, 0.1686, 0.5653], ["C", 0.3352, 0.5048, 0.5642], ["C", 0.4991, 0.8365, 0.5626], ["C", 0.5015, 0.3367, 0.5618], ["C", 0.6656, 0.6684, 0.5624], ["C", 0.8328, 0.0044, 0.5627], ["C", 0.6697, 0.1711, 0.5632], ["C", 0.8356, 0.5042, 0.5639], ["C", 0.9998, 0.8362, 0.563], ["C", 0.0009, 0.3356, 0.5614], ["Si", 0.1664, 0.6675, 0.5244], ["Si", 0.3334, 0.0008, 0.5237], ["Si", 0.1665, 0.1668, 0.5242], ["Si", 0.3335, 0.501, 0.524], ["Si", 0.4995, 0.8336, 0.5232], ["Si", 0.5001, 0.3337, 0.523], ["Si", 0.6662, 0.6664, 0.523], ["Si", 0.8335, 0.0013, 0.5233], ["Si", 0.6675, 0.1675, 0.5235], ["Si", 0.834, 0.5008, 0.5238], ["Si", 0.0002, 0.8336, 0.5234], ["Si", 0.0, 0.3336, 0.523], ["C", 0.1667, 0.5, 0.51], ["C", 0.3333, 0.8333, 0.51], ["C", 0.1667, 1.0, 0.51], ["C", 0.3333, 0.3333, 0.51], ["C", 0.5, 0.6667, 0.51], ["C", 0.5, 0.1667, 0.51], ["C", 0.6667, 0.5, 0.51], ["C", 0.8333, 0.8333, 0.51], ["C", 0.6667, 1.0, 0.51], ["C", 0.8333, 0.3333, 0.51], ["C", 0.0, 0.6667, 0.51], ["C", 0.0, 0.1667, 0.51], ["Si", 0.1667, 0.5, 0.4702], ["Si", 0.3333, 0.8333, 0.4702], ["Si", 0.1667, 1.0, 0.4702], ["Si", 0.3333, 0.3333, 0.4702], ["Si", 0.5, 0.6667, 0.4702], ["Si", 0.5, 0.1667, 0.4702], ["Si", 0.6667, 0.5, 0.4702], ["Si", 0.8333, 0.8333, 0.4702], ["Si", 0.6667, 1.0, 0.4702], ["Si", 0.8333, 0.3333, 0.4702], ["Si", 0.0, 0.6667, 0.4702], ["Si", 0.0, 0.1667, 0.4702], ["C", 0.1667, 0.6667, 0.457], ["C", 0.3333, 0.0, 0.457], ["C", 0.1667, 0.1667, 0.457], ["C", 0.3333, 0.5, 0.457], ["C", 0.5, 0.8333, 0.457], ["C", 0.5, 0.3333, 0.457], ["C", 0.6667, 0.6667, 0.457], ["C", 0.8333, 0.0, 0.457], ["C", 0.6667, 0.1667, 0.457], ["C", 0.8333, 0.5, 0.457], ["C", 0.0, 0.8333, 0.457], ["C", 0.0, 0.3333, 0.457], ["Si", 0.1667, 0.6667, 0.4173], ["Si", 0.3333, 0.0, 0.4173], ["Si", 0.1667, 0.1667, 0.4173], ["Si", 0.3333, 0.5, 0.4173], ["Si", 0.5, 0.8333, 0.4173], ["Si", 0.5, 0.3333, 0.4173], ["Si", 0.6667, 0.6667, 0.4173], ["Si", 0.8333, 0.0, 0.4173], ["Si", 0.6667, 0.1667, 0.4173], ["Si", 0.8333, 0.5, 0.4173], ["Si", 0.0, 0.8333, 0.4173], ["Si", 0.0, 0.3333, 0.4173], ["C", 1.0, 0.5, 0.4042], ["C", 0.1667, 0.8333, 0.4042], ["C", 0.0, 0.0, 0.4042], ["C", 0.1667, 0.3333, 0.4042], ["C", 0.3333, 0.6667, 0.4042], ["C", 0.3333, 0.1667, 0.4042], ["C", 0.5, 0.5, 0.4042], ["C", 0.6667, 0.8333, 0.4042], ["C", 0.5, 1.0, 0.4042], ["C", 0.6667, 0.3333, 0.4042], ["C", 0.8333, 0.6667, 0.4042], ["C", 0.8333, 0.1667, 0.4042], ["Si", 1.0, 0.5, 0.3644], ["Si", 0.1667, 0.8333, 0.3644], ["Si", 0.0, 0.0, 0.3644], ["Si", 0.1667, 0.3333, 0.3644], ["Si", 0.3333, 0.6667, 0.3644], ["Si", 0.3333, 0.1667, 0.3644], ["Si", 0.5, 0.5, 0.3644], ["Si", 0.6667, 0.8333, 0.3644], ["Si", 0.5, 1.0, 0.3644], ["Si", 0.6667, 0.3333, 0.3644], ["Si", 0.8333, 0.6667, 0.3644], ["Si", 0.8333, 0.1667, 0.3644], ["C", 0.1667, 0.6667, 0.3511], ["C", 0.3333, 0.0, 0.3511], ["C", 0.1667, 0.1667, 0.3511], ["C", 0.3333, 0.5, 0.3511], ["C", 0.5, 0.8333, 0.3511], ["C", 0.5, 0.3333, 0.3511], ["C", 0.6667, 0.6667, 0.3511], ["C", 0.8333, 0.0, 0.3511], ["C", 0.6667, 0.1667, 0.3511], ["C", 0.8333, 0.5, 0.3511], ["C", 0.0, 0.8333, 0.3511], ["C", 0.0, 0.3333, 0.3511], ["H", 0.1667, 0.6667, 0.3286], ["H", 0.3333, 0.0, 0.3286], ["H", 0.1667, 0.1667, 0.3286], ["H", 0.3333, 0.5, 0.3286], ["H", 0.5, 0.8333, 0.3286], ["H", 0.5, 0.3333, 0.3286], ["H", 0.6667, 0.6667, 0.3286], ["H", 0.8333, 0.0, 0.3286], ["H", 0.6667, 0.1667, 0.3286], ["H", 0.8333, 0.5, 0.3286], ["H", 0.0, 0.8333, 0.3286], ["H", 0.0, 0.3333, 0.3286], ["Si", 0.0062, 0.5023, 0.0017], ["Si", 0.1608, 0.8273, 0.9986], ["Si", 0.9972, 0.0011, 0.9998], ["Si", 0.1634, 0.3323, 0.0004], ["Si", 0.3361, 0.6707, 0.0024], ["Si", 0.3333, 0.1729, 0.9973], ["Si", 0.4972, 0.5022, 0.0009], ["Si", 0.6646, 0.8366, 0.001], ["Si", 0.4988, 0.0004, 0.9999], ["Si", 0.6708, 0.3425, 0.9989], ["Si", 0.8282, 0.668, 0.0011], ["Si", 0.8325, 0.1701, 0.0006], ["C", 0.1689, 0.6698, 0.0144], ["C", 0.3294, 0.0008, 0.0104], ["C", 0.1658, 0.1668, 0.0128], ["C", 0.3295, 0.4994, 0.0137], ["C", 0.501, 0.8376, 0.0151], ["C", 0.5012, 0.3357, 0.0125], ["C", 0.6634, 0.6693, 0.0138], ["C", 0.832, 0.0022, 0.0134], ["C", 0.665, 0.171, 0.0119], ["C", 0.8369, 0.504, 0.0133], ["C", 0.9982, 0.8344, 0.0124], ["C", 0.9993, 0.3334, 0.014], ["Si", 0.1672, 0.6676, 0.0535], ["Si", 0.3323, 0.0001, 0.0518], ["Si", 0.1668, 0.1666, 0.0526], ["Si", 0.3324, 0.4995, 0.0532], ["Si", 0.5004, 0.8343, 0.0538], ["Si", 0.5002, 0.3332, 0.0525], ["Si", 0.6659, 0.6671, 0.0533], ["Si", 0.8332, 0.0004, 0.053], ["Si", 0.6661, 0.1676, 0.0525], ["Si", 0.8337, 0.5004, 0.053], ["Si", 0.0001, 0.8337, 0.0526], ["Si", 0.0001, 0.3331, 0.0533], ["C", 0.1667, 0.5, 0.066], ["C", 0.3333, 0.8333, 0.066], ["C", 0.1667, 1.0, 0.066], ["C", 0.3333, 0.3333, 0.066], ["C", 0.5, 0.6667, 0.066], ["C", 0.5, 0.1667, 0.066], ["C", 0.6667, 0.5, 0.066], ["C", 0.8333, 0.8333, 0.066], ["C", 0.6667, 1.0, 0.066], ["C", 0.8333, 0.3333, 0.066], ["C", 0.0, 0.6667, 0.066], ["C", 0.0, 0.1667, 0.066], ["Si", 0.1667, 0.5, 0.1059], ["Si", 0.3333, 0.8333, 0.1059], ["Si", 0.1667, 1.0, 0.1059], ["Si", 0.3333, 0.3333, 0.1059], ["Si", 0.5, 0.6667, 0.1059], ["Si", 0.5, 0.1667, 0.1059], ["Si", 0.6667, 0.5, 0.1059], ["Si", 0.8333, 0.8333, 0.1059], ["Si", 0.6667, 1.0, 0.1059], ["Si", 0.8333, 0.3333, 0.1059], ["Si", 0.0, 0.6667, 0.1059], ["Si", 0.0, 0.1667, 0.1059], ["C", 0.1667, 0.6667, 0.1191], ["C", 0.3333, 0.0, 0.1191], ["C", 0.1667, 0.1667, 0.1191], ["C", 0.3333, 0.5, 0.1191], ["C", 0.5, 0.8333, 0.1191], ["C", 0.5, 0.3333, 0.1191], ["C", 0.6667, 0.6667, 0.1191], ["C", 0.8333, 0.0, 0.1191], ["C", 0.6667, 0.1667, 0.1191], ["C", 0.8333, 0.5, 0.1191], ["C", 0.0, 0.8333, 0.1191], ["C", 0.0, 0.3333, 0.1191], ["Si", 0.1667, 0.6667, 0.1588], ["Si", 0.3333, 0.0, 0.1588], ["Si", 0.1667, 0.1667, 0.1588], ["Si", 0.3333, 0.5, 0.1588], ["Si", 0.5, 0.8333, 0.1588], ["Si", 0.5, 0.3333, 0.1588], ["Si", 0.6667, 0.6667, 0.1588], ["Si", 0.8333, 0.0, 0.1588], ["Si", 0.6667, 0.1667, 0.1588], ["Si", 0.8333, 0.5, 0.1588], ["Si", 0.0, 0.8333, 0.1588], ["Si", 0.0, 0.3333, 0.1588], ["C", 1.0, 0.5, 0.1719], ["C", 0.1667, 0.8333, 0.1719], ["C", 0.0, 0.0, 0.1719], ["C", 0.1667, 0.3333, 0.1719], ["C", 0.3333, 0.6667, 0.1719], ["C", 0.3333, 0.1667, 0.1719], ["C", 0.5, 0.5, 0.1719], ["C", 0.6667, 0.8333, 0.1719], ["C", 0.5, 1.0, 0.1719], ["C", 0.6667, 0.3333, 0.1719], ["C", 0.8333, 0.6667, 0.1719], ["C", 0.8333, 0.1667, 0.1719], ["Si", 1.0, 0.5, 0.2117], ["Si", 0.1667, 0.8333, 0.2117], ["Si", 0.0, 0.0, 0.2117], ["Si", 0.1667, 0.3333, 0.2117], ["Si", 0.3333, 0.6667, 0.2117], ["Si", 0.3333, 0.1667, 0.2117], ["Si", 0.5, 0.5, 0.2117], ["Si", 0.6667, 0.8333, 0.2117], ["Si", 0.5, 1.0, 0.2117], ["Si", 0.6667, 0.3333, 0.2117], ["Si", 0.8333, 0.6667, 0.2117], ["Si", 0.8333, 0.1667, 0.2117], ["C", 0.1667, 0.6667, 0.225], ["C", 0.3333, 0.0, 0.225], ["C", 0.1667, 0.1667, 0.225], ["C", 0.3333, 0.5, 0.225], ["C", 0.5, 0.8333, 0.225], ["C", 0.5, 0.3333, 0.225], ["C", 0.6667, 0.6667, 0.225], ["C", 0.8333, 0.0, 0.225], ["C", 0.6667, 0.1667, 0.225], ["C", 0.8333, 0.5, 0.225], ["C", 0.0, 0.8333, 0.225], ["C", 0.0, 0.3333, 0.225], ["H", 0.1667, 0.6667, 0.2475], ["H", 0.3333, 0.0, 0.2475], ["H", 0.1667, 0.1667, 0.2475], ["H", 0.3333, 0.5, 0.2475], ["H", 0.5, 0.8333, 0.2475], ["H", 0.5, 0.3333, 0.2475], ["H", 0.6667, 0.6667, 0.2475], ["H", 0.8333, 0.0, 0.2475], ["H", 0.6667, 0.1667, 0.2475], ["H", 0.8333, 0.5, 0.2475], ["H", 0.0, 0.8333, 0.2475], ["H", 0.0, 0.3333, 0.2475], ["Zr", 0.3327, 0.3672, 0.9403], ["O", 0.205, 0.1437, 0.8062], ["O", 0.6551, 0.34, 0.61], ["O", 0.6889, 0.7965, 0.7052], ["Zr", 0.9495, 0.1275, 0.9399], ["O", 0.5109, 0.4834, 0.611], ["O", 0.0254, 0.7703, 0.659], ["O", 0.0338, 0.4693, 0.8678], ["Si", 0.499, 0.8325, 0.9538], ["Si", 0.0626, 0.4622, 0.6889], ["Zr", 0.2077, 0.5714, 0.8419], ["O", 0.4349, 0.2941, 0.7737], ["O", 0.7961, 0.5409, 0.7687], ["Si", 0.8442, 0.8583, 0.7206], ["Si", 0.6025, 0.4388, 0.6862], ["O", 0.8354, 0.8985, 0.85], ["O", 0.8583, 0.2235, 0.7874], ["O", 0.7585, 0.7365, 0.804], ["Zr", 0.4464, 0.8589, 0.6395], ["O", 0.5422, 0.3458, 0.6576], ["O", 0.9952, 0.3256, 0.7121], ["O", 0.6476, 0.8419, 0.9663], ["O", 0.3224, 0.4671, 0.8406], ["O", 0.784, 0.2415, 0.8509], ["Si", 0.6471, 0.8098, 0.673], ["O", 0.0544, 0.8441, 0.845], ["O", 0.9271, 0.0195, 0.7998], ["O", 0.8439, 0.1791, 0.9663], ["O", 0.3046, 0.2595, 0.8747], ["O", 0.1353, 0.7886, 0.9646], ["O", 0.032, 0.1944, 0.8604], ["O", 0.9115, 0.0328, 0.7227], ["Si", 0.1341, 0.1692, 0.8827], ["O", 0.1504, 0.3499, 0.6104], ["O", 0.3423, 0.5238, 0.9157], ["O", 0.6854, 0.3124, 0.7978], ["O", 0.856, 0.1909, 0.6112], ["O", 0.8227, 0.6895, 0.6105], ["O", 0.0161, 0.7824, 0.7843], ["Si", 0.3707, 0.5083, 0.6762], ["O", 0.8074, 0.7929, 0.7525], ["O", 0.1681, 0.8726, 0.6121], ["Si", 0.1579, 0.199, 0.6626], ["Si", 0.7905, 0.8937, 0.8155], ["O", 0.1772, 0.06, 0.6547], ["O", 0.1572, 0.3221, 0.9653], ["O", 0.3994, 0.0667, 0.8072], ["Zr", 0.6085, 0.3262, 0.7541], ["O", 0.2346, 0.7453, 0.8186], ["O", 0.1903, 0.6594, 0.9216], ["O", 0.1052, 0.2454, 0.752], ["Zr", 0.6367, 0.111, 0.7956], ["O", 0.6178, 0.9389, 0.6661], ["O", 0.7832, 0.8188, 0.6556], ["Si", 0.7643, 0.5246, 0.9457], ["O", 0.3077, 0.9009, 0.6586], ["O", 0.5106, 0.0058, 0.6101], ["O", 0.7666, 0.4429, 0.8776], ["Si", 0.0397, 0.2019, 0.7196], ["O", 0.9616, 0.9705, 0.6109], ["Si", 0.941, 0.6766, 0.6862], ["Zr", 0.1767, 0.8863, 0.8115], ["O", 0.2988, 0.3636, 0.6569], ["O", 0.7686, 0.566, 0.6813], ["O", 0.6535, 0.507, 0.9201], ["O", 0.5842, 0.1266, 0.7577], ["O", 0.6922, 0.3749, 0.9644], ["O", 0.4838, 0.672, 0.663], ["O", 0.6725, 0.8323, 0.6092], ["Si", 0.7031, 0.5452, 0.8871], ["O", 0.947, 0.7979, 0.7087], ["O", 0.4627, 0.3244, 0.8292], ["O", 0.9821, 0.0028, 0.9653], ["O", 0.4883, 0.4918, 0.6959], ["O", 0.9939, 0.4658, 0.6107], ["O", 0.8187, 0.0687, 0.9046], ["Si", 0.1705, 0.9082, 0.6458], ["O", 0.4771, 0.8095, 0.9204], ["O", 0.0022, 0.4099, 0.6581], ["O", 0.6798, 0.9577, 0.8216], ["O", 0.3466, 0.6934, 0.612], ["Si", 0.4113, 0.3957, 0.8533], ["O", 0.8028, 0.657, 0.9672], ["Zr", 0.8189, 0.0856, 0.8644], ["O", 0.0158, 0.5831, 0.6986], ["Si", 0.379, 0.2123, 0.8037], ["O", 0.3586, 0.6914, 0.9682], ["O", 0.3348, 0.2001, 0.9635], ["O", 0.0506, 0.9919, 0.887], ["Si", 0.0769, 0.6402, 0.9454], ["O", 0.3701, 0.1998, 0.6116], ["Si", 0.0017, 0.3213, 0.6286], ["Zr", 0.9074, 0.4368, 0.792], ["O", 0.9197, 0.5806, 0.9302], ["O", 0.3274, 0.6891, 0.8741], ["Si", 0.8721, 0.418, 0.8571], ["O", 0.8333, 0.7131, 0.884], ["O", 0.0169, 0.1936, 0.6501], ["O", 0.4818, 0.4996, 0.9669], ["O", 0.0344, 0.509, 0.9679], ["Si", 0.9469, 0.8547, 0.8668], ["Si", 0.8444, 0.712, 0.7765], ["Si", 0.8143, 0.8292, 0.6224], ["O", 0.5562, 0.5092, 0.8706], ["Si", 0.3326, 0.6657, 0.9073], ["O", 0.6062, 0.3493, 0.7138], ["Si", 0.5168, 0.3425, 0.624], ["Zr", 0.0656, 0.227, 0.7912], ["O", 0.241, 0.5277, 0.6905], ["O", 0.902, 0.5133, 0.8284], ["O", 0.1541, 0.2025, 0.6977], ["O", 0.1331, 0.2246, 0.9146], ["O", 0.0949, 0.4315, 0.8043], ["O", 0.501, 0.978, 0.9655]]}, "structure_after_r2scan": {"lattice_angstrom": [[9.228, 5.328, 0.0], [-9.228, 5.328, 0.0], [0.0, 0.0, 47.57]], "sites_fractional": [["Si", 0.0001, 0.4928, 0.5775], ["Si", 0.1655, 0.8363, 0.5772], ["Si", 0.9942, 0.9953, 0.5762], ["Si", 0.1647, 0.335, 0.5763], ["Si", 0.334, 0.6684, 0.5774], ["Si", 0.3377, 0.1692, 0.5764], ["Si", 0.501, 0.4973, 0.576], ["Si", 0.6641, 0.8326, 0.5742], ["Si", 0.503, 0.002, 0.5756], ["Si", 0.6679, 0.3334, 0.575], ["Si", 0.832, 0.6663, 0.5755], ["Si", 0.8374, 0.1701, 0.5764], ["C", 0.1656, 0.6672, 0.5649], ["C", 0.3339, 0.0007, 0.5636], ["C", 0.1659, 0.1649, 0.565], ["C", 0.3348, 0.5009, 0.5641], ["C", 0.499, 0.8334, 0.5625], ["C", 0.5007, 0.3331, 0.5615], ["C", 0.6649, 0.6651, 0.5623], ["C", 0.8319, 0.0006, 0.5626], ["C", 0.6694, 0.1678, 0.5629], ["C", 0.8357, 0.5009, 0.5638], ["C", 0.9998, 0.8328, 0.5627], ["C", 0.0009, 0.3322, 0.5613], ["Si", 0.1661, 0.6665, 0.5242], ["Si", 0.3333, 0.0001, 0.5236], ["Si", 0.1662, 0.166, 0.524], ["Si", 0.3336, 0.5003, 0.5238], ["Si", 0.4996, 0.8331, 0.5231], ["Si", 0.4999, 0.3332, 0.5228], ["Si", 0.6659, 0.6658, 0.523], ["Si", 0.8333, 0.0007, 0.5231], ["Si", 0.6675, 0.1668, 0.5233], ["Si", 0.8342, 0.5004, 0.5236], ["Si", 0.0001, 0.8331, 0.5232], ["Si", 0.0, 0.3331, 0.5229], ["C", 0.1667, 0.5, 0.51], ["C", 0.3333, 0.8333, 0.51], ["C", 0.1667, 1.0, 0.51], ["C", 0.3333, 0.3333, 0.51], ["C", 0.5, 0.6667, 0.51], ["C", 0.5, 0.1667, 0.51], ["C", 0.6667, 0.5, 0.51], ["C", 0.8333, 0.8333, 0.51], ["C", 0.6667, 1.0, 0.51], ["C", 0.8333, 0.3333, 0.51], ["C", 0.0, 0.6667, 0.51], ["C", 0.0, 0.1667, 0.51], ["Si", 0.1667, 0.5, 0.4702], ["Si", 0.3333, 0.8333, 0.4702], ["Si", 0.1667, 1.0, 0.4702], ["Si", 0.3333, 0.3333, 0.4702], ["Si", 0.5, 0.6667, 0.4702], ["Si", 0.5, 0.1667, 0.4702], ["Si", 0.6667, 0.5, 0.4702], ["Si", 0.8333, 0.8333, 0.4702], ["Si", 0.6667, 1.0, 0.4702], ["Si", 0.8333, 0.3333, 0.4702], ["Si", 0.0, 0.6667, 0.4702], ["Si", 0.0, 0.1667, 0.4702], ["C", 0.1667, 0.6667, 0.457], ["C", 0.3333, 0.0, 0.457], ["C", 0.1667, 0.1667, 0.457], ["C", 0.3333, 0.5, 0.457], ["C", 0.5, 0.8333, 0.457], ["C", 0.5, 0.3333, 0.457], ["C", 0.6667, 0.6667, 0.457], ["C", 0.8333, 0.0, 0.457], ["C", 0.6667, 0.1667, 0.457], ["C", 0.8333, 0.5, 0.457], ["C", 0.0, 0.8333, 0.457], ["C", 0.0, 0.3333, 0.457], ["Si", 0.1667, 0.6667, 0.4173], ["Si", 0.3333, 0.0, 0.4173], ["Si", 0.1667, 0.1667, 0.4173], ["Si", 0.3333, 0.5, 0.4173], ["Si", 0.5, 0.8333, 0.4173], ["Si", 0.5, 0.3333, 0.4173], ["Si", 0.6667, 0.6667, 0.4173], ["Si", 0.8333, 0.0, 0.4173], ["Si", 0.6667, 0.1667, 0.4173], ["Si", 0.8333, 0.5, 0.4173], ["Si", 0.0, 0.8333, 0.4173], ["Si", 0.0, 0.3333, 0.4173], ["C", 1.0, 0.5, 0.4042], ["C", 0.1667, 0.8333, 0.4042], ["C", 0.0, 0.0, 0.4042], ["C", 0.1667, 0.3333, 0.4042], ["C", 0.3333, 0.6667, 0.4042], ["C", 0.3333, 0.1667, 0.4042], ["C", 0.5, 0.5, 0.4042], ["C", 0.6667, 0.8333, 0.4042], ["C", 0.5, 1.0, 0.4042], ["C", 0.6667, 0.3333, 0.4042], ["C", 0.8333, 0.6667, 0.4042], ["C", 0.8333, 0.1667, 0.4042], ["Si", 1.0, 0.5, 0.3644], ["Si", 0.1667, 0.8333, 0.3644], ["Si", 0.0, 0.0, 0.3644], ["Si", 0.1667, 0.3333, 0.3644], ["Si", 0.3333, 0.6667, 0.3644], ["Si", 0.3333, 0.1667, 0.3644], ["Si", 0.5, 0.5, 0.3644], ["Si", 0.6667, 0.8333, 0.3644], ["Si", 0.5, 1.0, 0.3644], ["Si", 0.6667, 0.3333, 0.3644], ["Si", 0.8333, 0.6667, 0.3644], ["Si", 0.8333, 0.1667, 0.3644], ["C", 0.1667, 0.6667, 0.3511], ["C", 0.3333, 0.0, 0.3511], ["C", 0.1667, 0.1667, 0.3511], ["C", 0.3333, 0.5, 0.3511], ["C", 0.5, 0.8333, 0.3511], ["C", 0.5, 0.3333, 0.3511], ["C", 0.6667, 0.6667, 0.3511], ["C", 0.8333, 0.0, 0.3511], ["C", 0.6667, 0.1667, 0.3511], ["C", 0.8333, 0.5, 0.3511], ["C", 0.0, 0.8333, 0.3511], ["C", 0.0, 0.3333, 0.3511], ["H", 0.1667, 0.6667, 0.3286], ["H", 0.3333, 0.0, 0.3286], ["H", 0.1667, 0.1667, 0.3286], ["H", 0.3333, 0.5, 0.3286], ["H", 0.5, 0.8333, 0.3286], ["H", 0.5, 0.3333, 0.3286], ["H", 0.6667, 0.6667, 0.3286], ["H", 0.8333, 0.0, 0.3286], ["H", 0.6667, 0.1667, 0.3286], ["H", 0.8333, 0.5, 0.3286], ["H", 0.0, 0.8333, 0.3286], ["H", 0.0, 0.3333, 0.3286], ["Si", 0.0061, 0.5001, 0.0015], ["Si", 0.1609, 0.8247, 0.9984], ["Si", 0.9977, 0.9982, 0.0002], ["Si", 0.1641, 0.3303, 0.0003], ["Si", 0.3352, 0.6682, 0.0022], ["Si", 0.334, 0.1697, 0.9978], ["Si", 0.4981, 0.5002, 0.0008], ["Si", 0.6642, 0.8337, 0.0008], ["Si", 0.4986, 0.9976, 0.9993], ["Si", 0.6713, 0.3398, 0.9989], ["Si", 0.8282, 0.6655, 0.0009], ["Si", 0.8329, 0.1673, 0.0003], ["C", 0.1686, 0.6676, 0.0143], ["C", 0.3298, 0.9981, 0.0102], ["C", 0.1663, 0.165, 0.0128], ["C", 0.3301, 0.4978, 0.0134], ["C", 0.5006, 0.8353, 0.0148], ["C", 0.5019, 0.3338, 0.0126], ["C", 0.664, 0.6673, 0.0137], ["C", 0.832, 0.9996, 0.0132], ["C", 0.665, 0.1682, 0.0115], ["C", 0.8372, 0.5021, 0.0132], ["C", 0.9984, 0.8317, 0.0122], ["C", 0.9996, 0.3314, 0.0137], ["Si", 0.1671, 0.6673, 0.0534], ["Si", 0.3323, 0.9994, 0.0518], ["Si", 0.1668, 0.1664, 0.0526], ["Si", 0.3323, 0.4991, 0.0532], ["Si", 0.5003, 0.8339, 0.0536], ["Si", 0.5004, 0.333, 0.0525], ["Si", 0.6659, 0.6668, 0.0532], ["Si", 0.8329, 0.9998, 0.053], ["Si", 0.666, 0.1669, 0.0524], ["Si", 0.8339, 0.5002, 0.053], ["Si", 1.0, 0.8331, 0.0526], ["Si", 0.0002, 0.3328, 0.0532], ["C", 0.1667, 0.5, 0.066], ["C", 0.3333, 0.8333, 0.066], ["C", 0.1667, 1.0, 0.066], ["C", 0.3333, 0.3333, 0.066], ["C", 0.5, 0.6667, 0.066], ["C", 0.5, 0.1667, 0.066], ["C", 0.6667, 0.5, 0.066], ["C", 0.8333, 0.8333, 0.066], ["C", 0.6667, 1.0, 0.066], ["C", 0.8333, 0.3333, 0.066], ["C", 0.0, 0.6667, 0.066], ["C", 0.0, 0.1667, 0.066], ["Si", 0.1667, 0.5, 0.1059], ["Si", 0.3333, 0.8333, 0.1059], ["Si", 0.1667, 1.0, 0.1059], ["Si", 0.3333, 0.3333, 0.1059], ["Si", 0.5, 0.6667, 0.1059], ["Si", 0.5, 0.1667, 0.1059], ["Si", 0.6667, 0.5, 0.1059], ["Si", 0.8333, 0.8333, 0.1059], ["Si", 0.6667, 1.0, 0.1059], ["Si", 0.8333, 0.3333, 0.1059], ["Si", 0.0, 0.6667, 0.1059], ["Si", 0.0, 0.1667, 0.1059], ["C", 0.1667, 0.6667, 0.1191], ["C", 0.3333, 0.0, 0.1191], ["C", 0.1667, 0.1667, 0.1191], ["C", 0.3333, 0.5, 0.1191], ["C", 0.5, 0.8333, 0.1191], ["C", 0.5, 0.3333, 0.1191], ["C", 0.6667, 0.6667, 0.1191], ["C", 0.8333, 0.0, 0.1191], ["C", 0.6667, 0.1667, 0.1191], ["C", 0.8333, 0.5, 0.1191], ["C", 0.0, 0.8333, 0.1191], ["C", 0.0, 0.3333, 0.1191], ["Si", 0.1667, 0.6667, 0.1588], ["Si", 0.3333, 0.0, 0.1588], ["Si", 0.1667, 0.1667, 0.1588], ["Si", 0.3333, 0.5, 0.1588], ["Si", 0.5, 0.8333, 0.1588], ["Si", 0.5, 0.3333, 0.1588], ["Si", 0.6667, 0.6667, 0.1588], ["Si", 0.8333, 0.0, 0.1588], ["Si", 0.6667, 0.1667, 0.1588], ["Si", 0.8333, 0.5, 0.1588], ["Si", 0.0, 0.8333, 0.1588], ["Si", 0.0, 0.3333, 0.1588], ["C", 1.0, 0.5, 0.1719], ["C", 0.1667, 0.8333, 0.1719], ["C", 0.0, 0.0, 0.1719], ["C", 0.1667, 0.3333, 0.1719], ["C", 0.3333, 0.6667, 0.1719], ["C", 0.3333, 0.1667, 0.1719], ["C", 0.5, 0.5, 0.1719], ["C", 0.6667, 0.8333, 0.1719], ["C", 0.5, 1.0, 0.1719], ["C", 0.6667, 0.3333, 0.1719], ["C", 0.8333, 0.6667, 0.1719], ["C", 0.8333, 0.1667, 0.1719], ["Si", 1.0, 0.5, 0.2117], ["Si", 0.1667, 0.8333, 0.2117], ["Si", 0.0, 0.0, 0.2117], ["Si", 0.1667, 0.3333, 0.2117], ["Si", 0.3333, 0.6667, 0.2117], ["Si", 0.3333, 0.1667, 0.2117], ["Si", 0.5, 0.5, 0.2117], ["Si", 0.6667, 0.8333, 0.2117], ["Si", 0.5, 1.0, 0.2117], ["Si", 0.6667, 0.3333, 0.2117], ["Si", 0.8333, 0.6667, 0.2117], ["Si", 0.8333, 0.1667, 0.2117], ["C", 0.1667, 0.6667, 0.225], ["C", 0.3333, 0.0, 0.225], ["C", 0.1667, 0.1667, 0.225], ["C", 0.3333, 0.5, 0.225], ["C", 0.5, 0.8333, 0.225], ["C", 0.5, 0.3333, 0.225], ["C", 0.6667, 0.6667, 0.225], ["C", 0.8333, 0.0, 0.225], ["C", 0.6667, 0.1667, 0.225], ["C", 0.8333, 0.5, 0.225], ["C", 0.0, 0.8333, 0.225], ["C", 0.0, 0.3333, 0.225], ["H", 0.1667, 0.6667, 0.2475], ["H", 0.3333, 0.0, 0.2475], ["H", 0.1667, 0.1667, 0.2475], ["H", 0.3333, 0.5, 0.2475], ["H", 0.5, 0.8333, 0.2475], ["H", 0.5, 0.3333, 0.2475], ["H", 0.6667, 0.6667, 0.2475], ["H", 0.8333, 0.0, 0.2475], ["H", 0.6667, 0.1667, 0.2475], ["H", 0.8333, 0.5, 0.2475], ["H", 0.0, 0.8333, 0.2475], ["H", 0.0, 0.3333, 0.2475], ["Zr", 0.3404, 0.3584, 0.9406], ["O", 0.2085, 0.1115, 0.8038], ["O", 0.6537, 0.3336, 0.6092], ["O", 0.6876, 0.7674, 0.7051], ["Zr", 0.9693, 0.1346, 0.9416], ["O", 0.5093, 0.4761, 0.6107], ["O", 0.0264, 0.7434, 0.6586], ["O", 0.0358, 0.4399, 0.8678], ["Si", 0.4973, 0.8265, 0.9537], ["Si", 0.0613, 0.4365, 0.6891], ["Zr", 0.2102, 0.5372, 0.8422], ["O", 0.4364, 0.2539, 0.7703], ["O", 0.8018, 0.5045, 0.7681], ["Si", 0.8428, 0.8288, 0.7204], ["Si", 0.6024, 0.4161, 0.6856], ["O", 0.8289, 0.8714, 0.8483], ["O", 0.8582, 0.1859, 0.7861], ["O", 0.7665, 0.7, 0.8032], ["Zr", 0.4521, 0.8511, 0.638], ["O", 0.5417, 0.332, 0.6564], ["O", 0.9884, 0.2951, 0.7115], ["O", 0.6448, 0.8344, 0.966], ["O", 0.3289, 0.4364, 0.8406], ["O", 0.7886, 0.2079, 0.852], ["Si", 0.643, 0.7834, 0.6732], ["O", 0.0493, 0.8162, 0.8419], ["O", 0.9302, 0.9847, 0.799], ["O", 0.8468, 0.1737, 0.966], ["O", 0.3074, 0.2155, 0.8712], ["O", 0.1364, 0.7853, 0.9641], ["O", 0.043, 0.1723, 0.8605], ["O", 0.908, 0.0028, 0.7239], ["Si", 0.142, 0.1392, 0.8824], ["O", 0.1511, 0.3414, 0.6101], ["O", 0.3366, 0.5089, 0.9158], ["O", 0.6807, 0.2663, 0.7955], ["O", 0.856, 0.1837, 0.6106], ["O", 0.8211, 0.6835, 0.6098], ["O", 0.0216, 0.7501, 0.7818], ["Si", 0.3696, 0.4813, 0.6771], ["O", 0.8039, 0.7534, 0.7517], ["O", 0.1635, 0.8573, 0.6115], ["Si", 0.152, 0.1754, 0.6618], ["Si", 0.7875, 0.8565, 0.8128], ["O", 0.1684, 0.035, 0.654], ["O", 0.1599, 0.3176, 0.9646], ["O", 0.3992, 0.0291, 0.8035], ["Zr", 0.6126, 0.2893, 0.7512], ["O", 0.2264, 0.7036, 0.818], ["O", 0.1883, 0.6515, 0.9208], ["O", 0.104, 0.2196, 0.7515], ["Zr", 0.6344, 0.0633, 0.7907], ["O", 0.6103, 0.9112, 0.6674], ["O", 0.7824, 0.8034, 0.6553], ["Si", 0.7667, 0.5198, 0.9458], ["O", 0.3082, 0.8844, 0.6576], ["O", 0.5111, 0.0007, 0.6098], ["O", 0.7687, 0.4079, 0.88], ["Si", 0.0341, 0.1725, 0.7193], ["O", 0.9586, 0.9631, 0.6104], ["Si", 0.9424, 0.652, 0.6859], ["Zr", 0.1778, 0.8507, 0.8096], ["O", 0.2964, 0.3389, 0.6572], ["O", 0.7688, 0.5445, 0.6815], ["O", 0.6559, 0.4946, 0.9196], ["O", 0.5908, 0.0906, 0.7531], ["O", 0.6938, 0.3701, 0.9643], ["O", 0.4844, 0.6412, 0.6634], ["O", 0.6707, 0.8273, 0.6093], ["Si", 0.7047, 0.5138, 0.8865], ["O", 0.9503, 0.7752, 0.7082], ["O", 0.4652, 0.292, 0.8258], ["O", 0.9876, 0.9988, 0.9655], ["O", 0.4849, 0.4612, 0.6972], ["O", 0.9954, 0.4583, 0.6105], ["O", 0.8409, 0.0634, 0.9063], ["Si", 0.1677, 0.886, 0.6452], ["O", 0.4748, 0.7982, 0.9203], ["O", 0.0043, 0.3955, 0.6579], ["O", 0.6625, 0.901, 0.8125], ["O", 0.3488, 0.6863, 0.6115], ["Si", 0.4143, 0.3569, 0.8512], ["O", 0.8026, 0.6529, 0.9668], ["Zr", 0.833, 0.0622, 0.8667], ["O", 0.0147, 0.5576, 0.6992], ["Si", 0.3816, 0.1765, 0.8006], ["O", 0.3553, 0.6869, 0.9679], ["O", 0.3371, 0.1938, 0.9638], ["O", 0.0456, 0.9606, 0.885], ["Si", 0.0789, 0.6364, 0.9453], ["O", 0.3675, 0.1923, 0.6109], ["Si", 0.0023, 0.3117, 0.6277], ["Zr", 0.9004, 0.3961, 0.793], ["O", 0.9216, 0.577, 0.93], ["O", 0.3276, 0.6676, 0.8737], ["Si", 0.8713, 0.3838, 0.8584], ["O", 0.8316, 0.6796, 0.8802], ["O", 0.0156, 0.1785, 0.6494], ["O", 0.4846, 0.4964, 0.9666], ["O", 0.0353, 0.5046, 0.9676], ["Si", 0.9433, 0.8255, 0.8642], ["Si", 0.8484, 0.6759, 0.7752], ["Si", 0.8127, 0.8219, 0.622], ["O", 0.5587, 0.4669, 0.8689], ["Si", 0.3305, 0.6528, 0.9073], ["O", 0.6088, 0.3191, 0.7117], ["Si", 0.5147, 0.3342, 0.6229], ["Zr", 0.0655, 0.1931, 0.7908], ["O", 0.2387, 0.4983, 0.6918], ["O", 0.8876, 0.4707, 0.8292], ["O", 0.1456, 0.1718, 0.6971], ["O", 0.1513, 0.2001, 0.914], ["O", 0.0885, 0.3925, 0.8059], ["O", 0.4994, 0.9728, 0.9648]]}, "definitions": "The barrier for holes is the channel's valence edge less the insulator's, and that for electrons is the insulator's conduction edge less the channel's. By our own rule, the glass's valence edge passes over one filled level for every 20 anions, which in oxides usually puts it 0.2 to 0.7 eV under the highest, and with nitrogen can put it further. Its conduction edge passes over up to as many empty levels that are spread over fewer than ten atoms.", "run_times": ["r²SCAN and HSE06 on the channel's crystal (8 atoms): 8 s on 16 vCPUs (Intel Xeon).", "melt, quench and vibrations of the glass with PET-MAD, 6 runs (111 atoms): 1,100 to 2,789 s each on 4 vCPUs (AMD EPYC, Intel Xeon).", "r²SCAN relaxation of the glass in the DFT code, 6 runs (111 atoms): 137 to 367 s each on 16 vCPUs (AMD EPYC, Intel Xeon).", "levels of the glass in the DFT code, once with HSE06 and twice with dielectric-dependent PBE0, 6 runs (111 atoms): 236 to 490 s each on 16 vCPUs (AMD EPYC, Intel Xeon).", "melt and quench of the insulator on the channel with PET-MAD, 10 runs (282 atoms): 1,177 to 1,919 s each on 16 vCPUs (AMD EPYC).", "r²SCAN relaxation of the stack in the DFT code, 10 runs (378 atoms): 155 to 318 s each on 16 vCPUs (AMD EPYC, Intel Xeon)."]}